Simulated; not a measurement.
{"fragment": "CH3NHC", "formula": "C2H4N", "face": "W(110)", "about": "Part of a network of reactions for the thermal atomic layer deposition of W on itself. The slab was cut from the crystal at rev-vdW-DF2's lattice (a = 3.172 Å), and is 6.7 Å thick, with its lowest 50% of atoms held. In rev-vdW-DF2's tests of this slab with Cl, CO and an adatom, a finer k-mesh than the energies' moved an energy of adsorption by up to 0.04 eV (2.1%), a wider cell (where the site was the same) by 0.010 eV (0.5%), and more held layers by 0.02 eV (0.8%), where the percentages are of those energies' mean size.", "method": "Plane-wave PAW DFT. rev-vdW-DF2 made the structures and vibrations, from starts that learned potentials proposed, and r²SCAN+rVV10, optB88-vdW and RPBE are single points on those structures. optB88-vdW is close kin to rev-vdW-DF2, so their agreement shows little, and RPBE has no dispersion, so it binds large fragments too weakly. A star marks what is adsorbed. Each fragment is alone in its cell on a clean face, where a film that grows is crowded and rough. Energies are electronic, with no zero-point energy unless they say so. The slab is W64, with its lowest 32 atoms held, in a cell of 1.14 nm² by 25 Å, with a dipole correction. Its k-mesh is 3×3 for structures and 3×3 for energies, which are extrapolated from a Gaussian smearing of 0.2 eV. Each energy had a search for lower electronic states. rev-vdW-DF2's also tested for a magnet, and the other methods have spin only where it found one. Free molecules and solids were relaxed in rev-vdW-DF2 too, in cells and meshes of their own, and each method has one cutoff for them and the slab. Atoms count as bonded within 1.22 times the sum of their covalent radii plus 0.1 Å, and hollows of different stacking aren't told apart. Wavenumbers are with the slab held still, so by the reduced mass the stretch of a bond to one of its atoms is too low, by up to about half where that atom is much the lighter.", "search": "The learned potential PET-MAD relaxed 112 starts, which were made by docking it at random sites. It then tried 64 changes to the lowest. Another learned potential relaxed 144 more starts. DFT relaxed 5 of the proposed structures.", "known_errors": ["Against 9 binding energies of H, O and small molecules on Ru, Rh and Ir, derived from measurements, the mean absolute error was 0.33 eV (29% of the mean size) in rev-vdW-DF2, 0.49 (43%) in r²SCAN+rVV10, 0.33 (29%) in optB88-vdW and 0.29 (25%) in RPBE. In rev-vdW-DF2, all of them were too strong. RPBE's error is mostly that of NH₃ and two alkanes, which it binds too weakly or not at all. In rev-vdW-DF2, 7 differences between them of over 0.2 eV (0.61 on average) were 25% off, and 100% had the right sign. So rev-vdW-DF2 missed our pass mark (0.2 eV and 25%, with differences under 50% off and 85% right in sign). Trends between faces are barely tested. No measured case had a halogen, a precursor or a large ligand, or was on Mo or a compound.", "A random 75 early fragments were searched again, about three times as hard and from another seed. In rev-vdW-DF2 that found a state over 0.1 eV lower (3% of a mean formation energy) in 6 of them, by at most 0.8 eV. The larger ones among them had had about 50 to 65 starts on PET-MAD, where later ones have 112."], "first_starts_that_became_something_else_on_PET-MAD": {"CH3NC* + H*": 1}, "formation_energy_eV": {"reaction": "2 CH4(g) + NH3(g) → CH3NHC* + 3.5 H2(g)", "rev-vdW-DF2": 0.89, "r²SCAN+rVV10": 0.99, "optB88-vdW": 0.93, "RPBE": 1.96, "range": "1.07 eV, 90% of their mean size (0.10 eV without RPBE)", "signs": "agree"}, "in_rev-vdW-DF2": {"bonded": "C to 3 W; N to 1 W", "bonds_to_the_slab_Å": {"C1–W(s)": [2.06, 2.12, 2.22], "N2–W(s)": [2.3]}, "own_bonds_Å": {"C1–N2": 1.41, "N2–H3": 1.02, "N2–C4": 1.47, "C4–H5": 1.1, "C4–H6": 1.1, "C4–H7": 1.1}, "bader_charge_e": -0.87, "bader_charges_e": {"C1": -0.56, "N2": -1.08, "H3": 0.39, "C4": 0.31, "H5": 0.03, "H6": 0.01, "H7": 0.03}, "work_function_eV": {"clean": 5.02, "with_it": 4.31}, "d_band_centre_of_the_bonded_atoms_when_clean_eV": 0.0, "largest_move_of_a_slab_atom_Å": 0.08, "wavenumbers_cm-1": "99 120 171 247 300 403 431 567 795 951 1081 1103 1187 1372 1390 1403 1436 2897 2972 3035 3355", "poses_and_their_eV_above_it_on_the_structures_mesh": [["C to 3 W; N to 1 W", 0.0], ["C to 3 W; N to 1 W", 0.05], ["C to 3 W", 0.15]], "structure_Å": "C1 0.00 0.00 1.36; N2 -0.20 -1.07 2.26; H3 -1.11 -1.06 2.72; C4 0.87 -1.50 3.18; H5 0.62 -2.48 3.60; H6 1.82 -1.59 2.61; H7 1.01 -0.75 3.98; W(s) -0.44 -1.76 0.08; W(s) -1.41 0.89 0.05; W(s) 1.39 0.83 0.08"}, "run_times": ["a search for a fragment's poses with the learned potential PET-MAD (71 atoms): 347 s on 16 vCPUs (AMD EPYC).", "relaxations with a learned potential, and not DFT (71 atoms): 17 s on one shared H100.", "rev-vdW-DF2 relaxation of a slab, 6 runs (64 to 71 atoms): 78 to 545 s each on 16 vCPUs (AMD EPYC, Intel Xeon).", "rev-vdW-DF2 single point on a slab, with a search for lower electronic states, 3 runs (64 to 71 atoms): 122 to 549 s each on 16 vCPUs (AMD EPYC, Intel Xeon).", "r²SCAN+rVV10 single point on a slab, with a search for lower electronic states, 2 runs (64 to 71 atoms): 151 to 167 s each on 16 vCPUs (AMD EPYC).", "optB88-vdW single point on a slab, with a search for lower electronic states, 2 runs (64 to 71 atoms): 45 to 79 s each on 16 vCPUs (AMD EPYC, Intel Xeon).", "RPBE single point on a slab, with a search for lower electronic states, 2 runs (64 to 71 atoms): 29 to 45 s each on 16 vCPUs (AMD EPYC).", "rev-vdW-DF2 force constants of an adsorbate by finite differences in the DFT code, 2 runs (71 atoms): 517 to 737 s each on 16 vCPUs (AMD EPYC)."]}